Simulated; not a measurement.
{"formula": "Na2AuBi", "space_group": "Cmcm", "property": "Seebeck coefficient against doping and temperature", "of": {"carriers": "holes"}, "method": {"name": "Boltzmann equation at a constant relaxation time, on r²SCAN's bands with spin–orbit coupling and without rVV10", "program": "The DFT code and BoltzTraP2 26.3.1", "known_error": "In our tests on 18 doped crystals with gaps under 1 eV in r²SCAN, it missed 76 measured coefficients by 24 μV/K in the median, and nine in ten by under 100."}, "notes": ["BoltzTraP2 interpolated the bands from 647 k-points that symmetry leaves distinct, and misses further points near the edges by about 1 meV.", "Each mass is that of one parabolic band with as many holes and the same conductivity or Seebeck coefficient. Those are of the holes alone, and count the undoped crystal's own among them.", "While one sign of carrier conducts, the coefficient depends on how the relaxation time changes with energy, and not on its length. The second set of values has scattering in proportion to the density of states, which in doped crystals missed measurements by more, nearly always falling short, and sometimes had the wrong sign.", "The highest power factor is sought among the dopings of 10¹⁷ to 10²¹ per cm³ that give the coefficient the carriers' own sign, and leave the Fermi level within 0.5 eV of the gap.", "Doping only moves the Fermi level in the static crystal's bands, which is crude at 10²¹ per cm³. Phonon drag and polarons are left out, and whether the crystal can be so doped or so heated isn't calculated.", "The remaining notes are on the crystal's structure and ground state.", "The ground state's two gaps alone don't show whether spin–orbit coupling has inverted the bands.", "Without spin–orbit coupling, the gap in r²SCAN+rVV10 of a compound of Pb, Bi or Po can be far wider than the real one, as it is in PbTe and Bi₂Te₃.", "With spin–orbit coupling a gap in r²SCAN+rVV10 is usually too narrow, unless the bands are inverted, so it needn't be nearer the real one than the gap without."], "caution": "Some of these results are doubtful; see the notes after them.", "structure": {"cell": {"a": 9.35, "b": 7.644, "c": 5.822}, "sites": [["Na", "8g", 0.1798, 0.3265, 0.25], ["Au", "4a", 0, 0, 0], ["Bi", "4c", 0, 0.6913, 0.25]], "relaxed_in": "r²SCAN+rVV10", "starting_structure": "a calculated one from the Materials Project"}, "values": {"net_doping_per_cm3": [1e+18, 1e+19, 1e+20, 1e+21], "seebeck_coefficient_microvolt_per_K": {"300 K": [465, 281, 117, 41], "600 K": [75, 276, 191, 69], "900 K": [7, 71, 219, 95]}, "seebeck_coefficient_with_scattering_by_density_of_states_microvolt_per_K": {"300 K": [390, 215, 65, -18], "600 K": [-61, 157, 128, -4], "900 K": [-82, -41, 127, 19]}, "seebeck_coefficient_by_axis_microvolt_per_K": {"a": {"300 K": [442, 269, 91, 40], "600 K": [-119, 150, 158, 66], "900 K": [-141, -95, 154, 92]}, "b": {"300 K": [486, 320, 157, 122], "600 K": [-45, 299, 318, 162], "900 K": [4, 93, 349, 183]}, "c": {"300 K": [466, 281, 117, 23], "600 K": [107, 285, 185, 44], "900 K": [25, 85, 207, 67]}}, "conductivity_over_relaxation_time_1e18_per_ohm_m_s": {"300 K": [0.15, 1.5, 12, 68], "600 K": [0.9, 1.4, 10, 63], "900 K": [3.6, 3.6, 9.0, 57]}, "conductivity_over_relaxation_time_by_axis_1e18_per_ohm_m_s": {"a": {"300 K": [0.032, 0.3, 2.4, 7.0], "600 K": [0.26, 0.29, 1.7, 7.0], "900 K": [1.0, 0.92, 1.4, 6.6]}, "b": {"300 K": [0.012, 0.12, 1.3, 37], "600 K": [0.18, 0.22, 1.8, 39], "900 K": [1.1, 1.1, 2.8, 40]}, "c": {"300 K": [0.41, 3.9, 34, 160], "600 K": [2.2, 3.8, 28, 140], "900 K": [8.6, 8.9, 23, 120]}}, "undoped_seebeck_coefficient_microvolt_per_K": {"300 K": 103, "600 K": 32, "900 K": 0}, "undoped_seebeck_coefficient_with_scattering_by_density_of_states_microvolt_per_K": {"300 K": -76, "600 K": -94, "900 K": -86}, "undoped_seebeck_coefficient_by_axis_microvolt_per_K": {"a": {"300 K": -160, "600 K": -153, "900 K": -146}, "b": {"300 K": -217, "600 K": -96, "900 K": -5}, "c": {"300 K": 153, "600 K": 65, "900 K": 18}}, "undoped_conductivity_over_relaxation_time_1e18_per_ohm_m_s": {"300 K": 0.026, "600 K": 0.88, "900 K": 3.6}, "undoped_conductivity_over_relaxation_time_by_axis_1e18_per_ohm_m_s": {"a": {"300 K": 0.0085, "600 K": 0.27, "900 K": 1.0}, "b": {"300 K": 0.0035, "600 K": 0.18, "900 K": 1.1}, "c": {"300 K": 0.066, "600 K": 2.2, "900 K": 8.6}}, "undoped_carriers_of_each_sign_per_cm3": {"300 K": 9.8e+16, "600 K": 3.9e+18, "900 K": 1.9e+19}, "fermi_level_below_the_valence_band_top_eV": {"300 K": [-0.08, -0.02, 0.07, 0.28], "600 K": [-0.14, -0.09, 0.04, 0.26], "900 K": [-0.16, -0.14, -0.02, 0.23]}, "conductivity_mass_in_electron_masses": {"300 K": [0.19, 0.19, 0.23, 0.42], "600 K": [0.25, 0.25, 0.27, 0.45], "900 K": [0.32, 0.32, 0.33, 0.5]}, "seebeck_mass_in_electron_masses": {"300 K": [0.87, 0.88, 0.94, 1.4], "600 K": [0.94, 0.95, 0.97, 1.2], "900 K": [1.0, 1.0, 1.0, 1.1]}, "highest_power_factor_over_relaxation_time_1e10_W_per_m_K2_s": {"300 K": 17, "600 K": 40, "900 K": 61}, "doping_at_that_power_factor_per_cm3": {"300 K": 7e+19, "600 K": 2e+20, "900 K": 4e+20}, "seebeck_coefficient_at_that_power_factor_microvolt_per_K": {"300 K": 140, "600 K": 154, "900 K": 149}, "gap_of_these_bands_eV": 0.26}, "ground_state": {"method": "r²SCAN+rVV10", "program": "dft", "energy_above_hull_meV_per_atom": 0, "magnetic_order": "none"}, "notes_on_the_results": {"notes": ["The undoped crystal's own electrons and holes change the coefficient by 10 μV/K or more up to 10¹⁸ per cm³ at 300 K, up to 10¹⁹ at 600 K and up to 10²⁰ at 900 K, and the second set's often at heavier doping and lower temperature too. Those values hang on the gap, and on giving electrons and holes the same relaxation time. r²SCAN usually makes a gap too narrow. HSE06 gives these bands a gap of 0.39 eV.", "The bands have a gap of 0.26 eV, against a gap of 0.51 eV without spin–orbit coupling.", "Within 0.3 eV of their top, the valence bands have maxima at a point near k = (0, 0.63, 0) (2 valleys) and at a point near k = (0.4, 0.47, 0.43) (2 valleys, 0.26 eV lower). Here k is in the reciprocal axes of the conventional cell. Valleys with a barrier of under 15 meV between them count as one.", "The undoped values hang on the gap, and the coefficient above all on the assumption that electrons and holes have the same relaxation time. At 300 and 600 K the two sets disagree even in its sign, so the bands alone don't settle it. At 300 K they hold only for a perfect crystal, since a real one's defects can outnumber so few carriers.", "The values without an axis are for grains of all orientations side by side. It can conduct under 5% as well along a and along b as it does at best, so the coefficient there is of little use, and a few carriers of the other sign can set it.", "The remaining notes are on the crystal's structure and ground state.", "Learned potentials relaxed some other structures of this formula and put them higher, and DFT didn't calculate them, so one may still be lower."]}, "run_times": {"this_property": ["r²SCAN single point, 2 runs (8 atoms): 6 s (48 k-points) and 14 s (180 k-points) on 4 vCPUs (AMD EPYC).", "r²SCAN single point with band energies, 5 runs (8 atoms, 120 k-points): from 10 s (bands at 10 k-points) to 22 s (bands at 119 k-points) on 4 vCPUs (AMD EPYC), summing to 75 s.", "r²SCAN+SOC single point with band energies, 4 runs (8 atoms, 105 k-points): from 10 s (bands at 39 k-points) to 40 s (bands at 256 k-points) on 16 vCPUs (AMD EPYC), summing to 1.7 min.", "BoltzTraP2, band interpolation and Boltzmann transport (8 atoms, 7 bands, 647 irreducible k-points): 19 s on 4 vCPUs (AMD EPYC).", "BoltzTraP2, band interpolation and search for valleys (8 atoms, 7 bands, 647 irreducible k-points): 14 s on 4 vCPUs (AMD EPYC).", "Together these used 36 vCPU-minutes."]}}